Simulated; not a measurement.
{"formula": "Ag5ScSe4", "space_group": "C2/m", "property": "electric field gradients and quadrupole couplings", "method": {"name": "r²SCAN", "program": "dft", "known_error": "In our tests on 74 crystals, 83 quadrupole couplings of various elements lay typically 10% from the measured ones, and within 25% four times in five, though small ones can be far off."}, "notes": ["The gradients are for atoms at rest. Vzz is the tensor's principal value of largest size. A coupling is the size of eQVzz/h, for the isotope's tabulated quadrupole moment Q (Stone, IAEA, INDC(NDS)-0833, 2021). A site's number counts its element's sites in the structure's order.", "The remaining notes are on the crystal's structure and ground state.", "r²SCAN puts Cu's and Ag's filled d levels too high, so such a compound's gap is typically 0.6 to 1.1 eV too narrow, and can close."], "caution": "Some of these results are doubtful; see the notes after them.", "structure": {"cell": {"a": 16.426, "b": 3.983, "c": 6.654, "beta": 102.7}, "sites": [["Ag", "2a", 0, 0, 0], ["Ag", "4i", 0.2997, 0, 0.4084], ["Ag", "4i", 0.3055, 0, 0.8489], ["Sc", "2c", 0, 0, 0.5], ["Se", "4i", 0.1441, 0, 0.8166], ["Se", "4i", 0.4421, 0, 0.7108]], "relaxed_in": "r²SCAN", "starting_structure": "a calculated one from the Alexandria database"}, "values": {"sites": {"Ag1": {"Vzz_1e21_V_per_m2": 5.34, "asymmetry": 0.16}, "Ag2": {"Vzz_1e21_V_per_m2": 3.7, "asymmetry": 0.35}, "Ag3": {"Vzz_1e21_V_per_m2": -6.1, "asymmetry": 0.81}, "Sc": {"Vzz_1e21_V_per_m2": 1.04, "asymmetry": 0.26, "Vzz_axis": "at 77° to its shortest bond (to Se)", "isotope": "45Sc", "quadrupole_coupling_size_MHz": 5.54, "highest_NQR_line_MHz": 1.18}, "Se1": {"Vzz_1e21_V_per_m2": 19.9, "asymmetry": 0.25}, "Se2": {"Vzz_1e21_V_per_m2": 8.97, "asymmetry": 0.23}}}, "ground_state": {"method": "r²SCAN", "program": "dft", "energy_above_hull_meV_per_atom": 63, "magnetic_order": "none"}, "notes_on_the_results": {"notes": ["At Ag1, Ag2, Ag3, Se1 and Se2, a coarser mesh of k-points may change the gradient by up to a quarter, or by 0.04 × 10²¹ V/m² where it is small.", "Where the asymmetry is near 1, Vzz's sign and axis say little."]}, "run_times": {"this_property": ["r²SCAN single point with electric field gradients, 2 runs (10 atoms): 24 s (1,024 k-points) and 43 s (1,920 k-points) on 16 vCPUs (AMD EPYC)."]}}